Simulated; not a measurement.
{"formula": "Ti3Rh2", "space_group": "P4/mmm", "property": "relaxed structure and formation energy", "method": {"name": "r²SCAN", "program": "dft", "known_error": "On alloys and other crystals with few anions or none in our tests, it missed measured formation enthalpies by 0.05 eV per atom and volumes by 1.5% on average. Its competing phases and elements may have used any of our builds. Put on one zero, their energies agreed within 0.13 meV per atom in nine of ten, but about one magnetic run in fifty ended in another state."}, "notes": ["A learned potential took the relaxation's first steps, and DFT finished it. No distortion of lower symmetry was looked for, except any that an order of spins or orbitals brings, so the crystal may be unstable against one.", "The hull is built from a list of measured and predicted phases of these elements, in the same method. Most of those were relaxed by a learned potential and then loosely by DFT, which in a few left the potential's cell as it was.", "In our tests the cohesive energies of 22 transition metals missed by 0.4 eV per atom on average, and a compound carries its elements' errors in proportion.", "The states at the Fermi level are averaged over about 0.1 eV.", "A label such as Ti1 counts that element's sites, in the structure's order.", "The formation energy is relative to ω-Ti (lower in r²SCAN than its usual form) and fcc Rh.", "Our list of phases has no other structure of this formula, so none was compared."], "values": {"formation_energy_eV_per_atom": -0.656, "energy_above_hull_meV_per_atom": 70, "cohesive_energy_eV_per_atom": 5.64, "band_gap_eV": 0.0, "states_at_fermi_level_per_eV_per_atom": 0.92, "unenhanced_sommerfeld_coefficient_mJ_per_K2_per_mol_of_atoms": 2.16, "density_g_per_cm3": 7.67, "volume_Å3_per_atom": 15.14, "magnetic_order": "none", "dimensions_of_bonding": 3, "is_polar": false, "nearest_neighbours_Å": {"Ti–Rh": 2.65, "Ti–Ti": 2.79}, "neighbours": {"Ti1": "8 Rh at 2.67 Å and 6 Ti (2 at 3.03 and 4 at 3.12 Å)", "Ti2": "12 Ti (8 at 2.79 and 4 at 3.12 Å) and 2 Rh at 3.29 Å", "Ti3": "8 Rh (4 at 2.65 and 4 at 2.68 Å) and 6 Ti (1 at 3.03, 1 at 3.05 and 4 at 3.12 Å)", "Ti4": "4 Rh at 2.71 Å and 10 Ti at 2.79 to 3.43 Å", "Rh1": "8 Ti (4 at 2.67 and 4 at 2.68 Å) and 6 Rh (1 at 2.99, 1 at 3.02 and 4 at 3.12 Å)", "Rh2": "9 Ti (4 at 2.65, 4 at 2.71 and 1 at 3.29 Å) and 5 Rh (1 at 2.99 and 4 at 3.12 Å)"}, "lowest_mixture_of_other_formulas": [{"formula": "Ti2Rh", "space_group": "I4/mmm", "share_of_atoms": 0.6, "formation_energy_eV_per_atom": -0.667, "structure_is_from": "the Materials Project"}, {"formula": "TiRh", "space_group": "Cmcm", "share_of_atoms": 0.4, "formation_energy_eV_per_atom": -0.814, "structure_is_by_analogy": true}], "energy_above_that_mixture_meV_per_atom": 70}, "structure": {"cell": {"a": 3.115, "c": 15.596}, "sites": [["Ti", "1a", 0, 0, 0], ["Ti", "1d", 0.5, 0.5, 0.5], ["Ti", "2g", 0, 0, 0.1946], ["Ti", "2g", 0, 0, 0.3901], ["Rh", "2h", 0.5, 0.5, 0.0968], ["Rh", "2h", 0.5, 0.5, 0.2888]], "relaxed_in": "r²SCAN", "before_relaxation": {"source": "a calculated one from the Alexandria database", "space_group": "P4/mmm", "cell": {"a": 3.137, "c": 15.598}, "sites": [["Ti", "1a", 0, 0, 0], ["Ti", "1d", 0.5, 0.5, 0.5], ["Ti", "2g", 0, 0, 0.1953], ["Ti", "2g", 0, 0, 0.3914], ["Rh", "2h", 0.5, 0.5, 0.0976], ["Rh", "2h", 0.5, 0.5, 0.2904]]}}, "notes_on_the_results": {"notes": ["The relaxed crystal is itself among the listed phases, one from Alexandria.", "No lower state came from starting with parallel or opposed spins."]}, "run_times": {"relaxation_and_ground_state": ["The learned potential PET-MAD, first guess at the structure, which DFT may not use (10 atoms): 12 s on 4 vCPUs (Intel Xeon).", "r²SCAN single point, 16 runs: from 7 s (10 atoms, 256 k-points, spin-polarised, light settings) to 23 s (20 atoms, 128 k-points, spin-polarised, light settings) on 4 vCPUs, summing to 4.3 min.", "r²SCAN single point, 3 runs (20 atoms, 128 k-points, spin-polarised, light settings): 8 to 20 s each on 16 vCPUs, summing to 47 s.", "r²SCAN relaxation (10 atoms, 288 k-points, 5 steps): 35 s on 4 vCPUs (Intel Xeon Platinum 8488C).", "r²SCAN single point with band energies (10 atoms, 324 k-points, bands at 162 k-points): 45 s on 4 vCPUs (Intel Xeon Platinum 8124M).", "Together these used 36 vCPU-minutes."]}}